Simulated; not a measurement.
{"formula": "C10H7CuN7O", "space_group": "P-1", "property": "orbital make-up of the electronic states", "method": {"name": "r²SCAN+rVV10, with Löwdin's projections of the states", "program": "our DFT code", "known_error": "In our tests on 61 crystals, our DFT code and VASP agreed within 0.05 eV on a centre and 1 point on a share nine times in ten, but another choice of orbitals often changes a share by 10 to 60% of itself, and typically moves a centre by 0.1 eV, or by 0.3 for an early metal's d and 0.7 for a metal's p."}, "notes": ["Our DFT code projects the states on free atoms' orbitals, made orthogonal by Löwdin's method, and our own script averages over energy, so counts and shares are approximate.", "A shell's centre is the mean energy of the middle 80% of its filled states, over all its element's atoms, and its marks are the means around their 10% and 90% points. Its count includes its share of the bonds, so a formally empty shell has one too.", "What a shell has below the lowest energy that is counted, as in the 2s bands of N, O and F, is left out, so its count can be short.", "Energies are from the valence-band top, and states are counted down to −12 eV. A shell may have gaps between its marks, so its centre is a mean and needn't be a level. Weight in a distant band can pull a mark far out, and the centre too.", "The shares of the highest filled and the lowest empty state are means over any states that are degenerate with them. Those within 0.3 eV can differ, since a flatter band nearby can outweigh that state.", "The rest of the states lies in shells that aren't named, such as most elements' outer s, or in no orbital, as between the atoms. Most metals' empty p shells aren't projected on, so their neighbours' counts and shares take in part of that weight.", "The remaining notes are on the crystal's structure and ground state.", "Without a U, the gap in r²SCAN+rVV10 of a compound with moments on an open d shell can be several times too narrow.", "r²SCAN+rVV10 can choose the wrong magnetic order, or give one to a crystal that really has none."], "caution": "The crystal's structure or ground state is in some doubt; see the notes after the results.", "structure": {"cell": {"a": 7.018, "b": 7.302, "c": 11.305, "alpha": 80.91, "beta": 92.61, "gamma": 74.01}, "sites": [["Cu", "2i", 0.2305, 0.3959, 0.2305], ["C", "2i", 0.0579, 0.714, 0.5912], ["C", "2i", 0.0697, 0.2868, 0.9518], ["C", "2i", 0.2511, 0.646, 0.4386], ["C", "2i", 0.2028, 0.9816, 0.7542], ["C", "2i", 0.2072, 0.1534, 0.6833], ["C", "2i", 0.2727, -0.004, 0.0557], ["C", "2i", 0.3705, 0.8235, 0.7686], ["C", "2i", 0.3789, 0.6278, 0.8352], ["C", "2i", 0.3778, 0.1625, 0.6283], ["C", "2i", 0.4576, -0.0013, 0.3494], ["O", "2i", 0.4197, 0.466, 0.1177], ["N", "2i", 0.0167, 0.5925, 0.128], ["N", "2i", 0.0565, 0.3018, 0.3388], ["N", "2i", 0.1562, 0.1698, 0.0482], ["N", "2i", 0.1862, 0.7484, 0.5199], ["N", "2i", 0.3188, 0.5655, 0.3619], ["N", "2i", 0.3795, 0.8384, 0.0762], ["N", "2i", 0.4617, 0.1637, 0.2804], ["H", "2i", 0.0717, 0.9681, 0.7979], ["H", "2i", 0.0794, 0.2798, 0.6733], ["H", "2i", 0.2811, 0.6368, 0.9078], ["H", "2i", 0.3184, 0.9989, 0.3869], ["H", "2i", 0.3316, 0.5436, 0.7734], ["H", "2i", 0.4014, 0.6107, 0.1023], ["H", "2i", 0.3864, 0.2926, 0.5708]], "relaxed_in": "r²SCAN+rVV10", "starting_structure": "a measured one from the Crystallography Open Database"}, "values": {"filled_shells": {"Cu 3d": {"electrons_per_atom": 9.2, "centre_eV": -2.08, "lower_mark_eV": -4.8, "upper_mark_eV": -0.4}, "C 2p": {"electrons_per_atom": 2.5, "centre_eV": -4.87, "lower_mark_eV": -9.6, "upper_mark_eV": -1.6}, "O 2p": {"electrons_per_atom": 4.6, "centre_eV": -4.59, "lower_mark_eV": -8.2, "upper_mark_eV": -1.2}, "N 2p": {"electrons_per_atom": 3.8, "centre_eV": -3.73, "lower_mark_eV": -9.0, "upper_mark_eV": -0.5}, "H 1s": {"electrons_per_atom": 0.6, "centre_eV": -5.74, "lower_mark_eV": -9.5, "upper_mark_eV": -2.5}}, "shares_within_0.3_eV_of_the_valence_band_top_percent": {"N 2p": 60, "Cu 3d": 28, "C 2p": 4, "O 2p": 3, "H 1s": 1, "the rest": 5}, "shares_within_0.3_eV_of_the_conduction_band_bottom_percent": {"Cu 3d": 63, "N 2p": 14, "O 2p": 8, "C 2p": 2, "H 1s": 1, "the rest": 12}, "shares_of_the_highest_filled_state_percent": {"N 2p": 48, "Cu 3d": 41, "C 2p": 3, "O 2p": 2, "the rest": 6}, "shares_of_the_lowest_empty_state_percent": {"Cu 3d": 63, "N 2p": 14, "O 2p": 8, "C 2p": 2, "H 1s": 1, "the rest": 12}}, "ground_state": {"method": "r²SCAN+rVV10", "program": "our DFT code", "energy_above_hull_meV_per_atom": 313, "magnetic_order": "antiferromagnetic", "kind_of_order_is_decided_in_this_method": false}, "notes_on_the_results": {"notes": ["The remaining notes are on the crystal's structure and ground state.", "Its volume ends 8% smaller than in the measured structure from which it began. The calculation leaves out thermal and zero-point expansion.", "The magnetic order is undecided, since the lowest states are too close to rank with confidence.", "The gap depends on the order: in r²SCAN+rVV10 and on the same k-points, another state, with a net moment of 1.0 μB per formula unit, has a gap that is 0.10 eV narrower."]}, "run_times": {"this_property": ["Our DFT code, r²SCAN+rVV10 single point with density of states (52 atoms, 48 k-points, 360-point k-mesh for the density of states, spin-polarised): 16 min on 16 vCPUs (Intel Xeon)."]}}